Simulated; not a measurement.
{"formula": "Ag2Cr2O7", "space_group": "C2/m", "property": "relaxed structure and formation energy", "method": {"name": "r²SCAN", "program": "dft", "known_error": "On oxides and halides in our tests, it missed measured formation enthalpies by 0.07 eV per atom and volumes by 1% on average. Its competing phases and elements may have used any of our builds. Put on one zero, their energies agreed within 0.13 meV per atom in nine of ten, but about one magnetic run in fifty ended in another state."}, "notes": ["A learned potential took the relaxation's first steps, and DFT finished it. No distortion of lower symmetry was looked for, except any that an order of spins or orbitals brings, so the crystal may be unstable against one.", "The hull is built from a list of measured and predicted phases of these elements, in the same method. Most of those were relaxed by a learned potential and then loosely by DFT, which in a few left the potential's cell as it was.", "In our tests the cohesive energies of 22 transition metals missed by 0.4 eV per atom on average, and a compound carries its elements' errors in proportion.", "A label such as O1 counts that element's sites, in the structure's order.", "The formation energy is relative to fcc Ag, antiferromagnetic bcc Cr and O₂ molecules.", "The gap in r²SCAN is typically 20 to 30% too narrow, by our tests."], "structure": {"cell": {"a": 7.335, "b": 9.064, "c": 4.885, "beta": 103.07}, "sites": [["Ag", "4g", 0, 0.3042, 0], ["Cr", "4i", 0.2157, 0, 0.4097], ["O", "2c", 0, 0, 0.5], ["O", "4i", 0.3776, 0, 0.6987], ["O", "8j", 0.23, 0.147, 0.2245]], "relaxed_in": "r²SCAN", "before_relaxation": {"source": "a calculated one from the Alexandria database", "space_group": "C2/m", "cell": {"a": 7.528, "b": 9.263, "c": 5.027, "beta": 104.96}, "sites": [["Ag", "4g", 0, 0.3075, 0], ["Cr", "4i", 0.2106, 0, 0.4094], ["O", "2c", 0, 0, 0.5], ["O", "4i", 0.3784, 0, 0.6978], ["O", "8j", 0.2215, 0.1459, 0.2254]]}}, "values": {"formation_energy_eV_per_atom": -1.385, "energy_above_hull_meV_per_atom": 0, "cohesive_energy_eV_per_atom": 4.35, "band_gap_eV": 1.12, "gap_is_direct": false, "least_direct_gap_eV": 1.25, "density_g_per_cm3": 4.53, "volume_Å3_per_atom": 14.38, "magnetic_order": "none", "dimensions_of_bonding": 3, "is_polar": false, "nearest_neighbours_Å": {"Cr–O": 1.63, "Ag–O": 2.29}, "neighbours": {"Ag": "6 O (2 at 2.29, 2 at 2.35 and 2 at 2.51 Å)", "Cr": "4 O (3 at 1.63 and 1 at 1.74 Å) [CrO₄ tetrahedron]", "O1": "2 Cr at 1.74 Å (180° apart)", "O2": "1 Cr at 1.63 Å and 2 Ag at 2.35 Å", "O3": "1 Cr at 1.63 Å and 2 Ag at 2.29 and 2.51 Å"}, "shortest_distances_of_other_pairs_Å": {"Cr–Cr": 3.47, "Ag–Ag": 3.55, "Ag–Cr": 3.56}, "lowest_mixture_of_other_formulas": [{"formula": "Ag2CrO4", "space_group": "Pnma", "share_of_atoms": 0.509, "formation_energy_eV_per_atom": -1.17, "structure_is_from": "the Materials Project"}, {"formula": "AgCr3O8", "space_group": "C2/m", "share_of_atoms": 0.436, "formation_energy_eV_per_atom": -1.752, "structure_is_from": "the Materials Project"}, {"formula": "O2", "space_group": "C2/m", "share_of_atoms": 0.054, "formation_energy_eV_per_atom": -0.028, "structure_is_from": "the Materials Project"}], "energy_above_that_mixture_meV_per_atom": -23}, "measured": ["Measured on Ag2Cr2O7 (P-1): density 4.77 g/cm³.", "Measured on Ag2Cr2O7 (P-1): density 4.77 g/cm³ (triclinic).", "Measured on Ag2Cr2O7 (P-1): formation enthalpy -1218 kJ/mol, or -1.148 eV/atom (298 K).", "Measured on Ag2Cr2O7 (P-1): formation enthalpy -1218 kJ/mol (298 K).", "Measured on Cr2Ag2O7 (P-1): volume 13.74 Å³/atom (diffraction)."], "notes_on_the_results": {"notes": ["Through its 6 O, Ag shares edges with 3 Ag, and corners with 6 Cr. Through its 4 O, Cr shares corners with 6 Ag and 1 Cr (Cr–O–Cr 180°).", "Another structure of this formula, one from the Materials Project in space group P-1, lies 4 meV per atom above the crystal, which counts as a tie, and its volume is about 8% smaller.", "No lower state came from starting with parallel or opposed spins.", "The band gap is indirect, from the zone-boundary point k = (0, 0, 0.5) to a point near k = (0.5, 0, −0.21). The least direct gap lies at a point near k = (0.51, 0.36, −0.23). Here k is in the reciprocal axes of the conventional cell."]}, "run_times": {"relaxation_and_ground_state": ["The learned potential PET-OMat, first guess at the structure, which DFT may not use (11 atoms): 13 s on 4 vCPUs (AMD EPYC).", "r²SCAN single point, 4 runs (11 atoms): from 8 s (40 k-points, light settings) to 15 s (256 k-points) on 4 vCPUs (AMD EPYC), summing to 49 s.", "r²SCAN relaxation (11 atoms, 60 k-points, 8 steps): 15 s on 4 vCPUs (Intel Xeon).", "r²SCAN single point with band energies (11 atoms, 60 k-points, bands at 145 k-points): 8 s on 16 vCPUs (AMD EPYC).", "r²SCAN single point with band energies, 2 runs (11 atoms, 60 k-points): 8 s (bands at 15 k-points) and 12 s (bands at 53 k-points) on 4 vCPUs (Intel Xeon).", "Together these used 8.6 vCPU-minutes."]}}